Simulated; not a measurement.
{"formula": "Ca2La7", "space_group": "P-31m", "property": "a calculation that gave no result", "of": {"calculation": "a calculation of field gradients", "settings": {"element": "La", "spin_orbit": false}}, "method": {"name": "a calculation of field gradients, for the crystal as relaxed in r²SCAN", "program": "dft"}, "notes": ["The remaining notes are on the crystal's structure and ground state.", "r²SCAN can give a metal moments that are too large, or that the real one lacks, and can choose the wrong order."], "caution": "The crystal's structure or ground state is in some doubt; see the notes after the results.", "structure": {"cell": {"a": 6.65, "c": 9.389}, "sites": [["Ca", "2c", "1/3", "2/3", 0], ["La", "1a", 0, 0, 0], ["La", "6k", 0.3294, 0, 0.3393]], "relaxed_in": "r²SCAN", "starting_structure": "a calculated one from the Alexandria database"}, "ground_state": {"method": "r²SCAN", "program": "dft", "energy_above_hull_meV_per_atom": 20, "magnetic_order": "antiferromagnetic"}, "notes_on_the_results": {"notes": ["The electrons settled in another state when they were calculated again.", "The remaining notes are on the crystal's structure and ground state.", "In its magnetic order, a distortion shifts atoms by up to 0.08 Å, which is averaged out in the structure that is given."]}, "run_times": {"this_calculation": ["r²SCAN single point with electric field gradients, 2 runs (36 atoms, 75 k-points, spin-polarised): 6.6 to 15 min each on 16 vCPUs (AMD EPYC)."]}}